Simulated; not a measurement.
{"formula": "RbRhF4", "space_group": "C2/c", "property": "Bader charges", "method": {"name": "r²SCAN, with Bader's analysis of the density", "program": "our DFT code", "known_error": "In our tests on over 100 crystals, our DFT code's and VASP's mean charges of an element differed by 0.01 e in the median, and by about 0.3 e at most, in perchlorates, where our DFT code's match a calculation with all the electrons."}, "notes": ["Sites are numbered by element in the order of the structure's list, and are given only where an element's atoms differ by 0.05 e or more.", "A Bader charge is not an oxidation state: in a salt it's usually smaller, and in an alloy it also counts how the atoms share the space.", "Our own script averages the atoms' charges, and gives any maximum of the density on a bond between two like atoms of a non-metal or metalloid to those atoms.", "The remaining notes are on the crystal's structure and ground state.", "In our tests on compounds of Rh, Ir, Pd, Pt or Au with oxygen or a halogen, the gap in r²SCAN was typically 30 to 50% narrower than HSE06's, which may itself be too wide."], "values": {"mean_charges_e": {"Rb": 0.92, "Rh": 1.69, "F": -0.65}, "charges_of_unlike_sites_e": {"F1": -0.7, "F2": -0.61}, "mean_basin_volumes_Å3": {"Rb": 24.3, "Rh": 12.1, "F": 13.4}}, "structure": {"cell": {"a": 13.975, "b": 5.249, "c": 5.223, "beta": 109.83}, "sites": [["Rb", "4e", 0, 0.2315, 0.25], ["Rh", "4c", 0.25, 0.25, 0], ["F", "8f", 0.103, 0.3108, 0.8365], ["F", "8f", 0.2158, 0.0797, 0.2986]], "relaxed_in": "r²SCAN", "starting_structure": "a calculated one from the Alexandria database"}, "ground_state": {"method": "r²SCAN", "program": "our DFT code", "energy_above_hull_meV_per_atom": 1, "magnetic_order": "none"}, "run_times": {"this_property": ["Our DFT code, r²SCAN single point with Bader charges (12 atoms, 200 k-points): 29 s on 4 vCPUs (Intel Xeon)."]}}